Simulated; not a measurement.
{"formula": "Rb2Cu2TiS4", "space_group": "P4_2/mcm", "property": "relaxed structure and ground state", "method": {"name": "PBE", "program": "dft", "in_general": "The crystal is relaxed with density functional theory in a plane-wave PAW code, using PBE, a GGA functional, with spin. DFT starts from a learned potential's guess (PET-MAD or PET-OMat) where that lies near the starting structure, and from the starting structure too where the guess goes far. A few collinear magnetic orders are tried wherever a moment survives, and the relaxation keeps the starting symmetry unless such an order lowers it. All this is at 0 K, for perfectly ordered crystals, without zero-point energy, spin–orbit coupling, a Hubbard U or long-range dispersion forces."}, "structure": {"cell": {"a": 5.64, "c": 13.439}, "sites": [["Rb", "4i", 0.2597, 0.2597, 0], ["Cu", "4e", 0, 0.5, 0.25], ["Ti", "2b", 0, 0, 0.25], ["S", "8o", 0.2376, 0.2376, 0.3451]], "relaxed_in": "PBE", "starting_structure": "a measured one from the Crystallography Open Database", "before_relaxation": {"space_group": "P4_2/mcm", "cell": {"a": 5.605, "c": 13.154}, "sites": [["Rb", "4i", 0.2631, 0.2631, 0], ["Cu", "4e", 0, 0.5, 0.25], ["Ti", "2b", 0, 0, 0.25], ["S", "8o", 0.2368, 0.2368, 0.348]]}}, "values": {"volume_Å3_per_atom": 23.75, "density_g_per_cm3": 3.68, "formation_energy_eV_per_atom": -1.071, "band_gap_eV": 1.65, "least_direct_gap_eV": 1.89, "magnetic_order": "none"}, "measured": ["Measured at 153 K: a = 5.605 Å and c = 13.154 Å (Huang and Ibers, Inorganic Chemistry, 2001; COD 4319681). The relaxed volume is 3.5% larger. In the measured cell, the relaxed fractional coordinates put every atom within 0.04 Å of its measured place."], "notes_on_the_results": {"notes": ["Relaxed Rb₂Cu₂TiS₄: space group P4_2/mcm, 18 atoms in the primitive cell, 23.75 Å³ per atom, 3.68 g/cm³", "Neighbours: Rb has 8 S (4 at 3.50 and 4 at 3.52 Å) [RbS₈ cube]. Cu has 4 S at 2.37 Å and 2 Ti at 2.82 Å [CuS₄ tetrahedron, angles 103 to 115°]. Ti has 4 S at 2.29 Å and 4 Cu at 2.82 Å [TiS₄ tetrahedron]. S has 1 Ti at 2.29 Å, 2 Cu at 2.37 Å and 4 Rb (2 at 3.50 and 2 at 3.52 Å). The shortest Rb–Rb distance is 3.83 Å, Rb–Cu 3.91 Å, Rb–Ti 3.95 Å and Cu–Cu 3.99 Å.", "Formation energy: −1.071 eV per atom, from bcc Rb (space group Im-3m), fcc Cu (space group Fm-3m), hcp Ti (space group P6_3/mmc) and orthorhombic S₈ (space group Fddd).", "Magnetism: no moments survive from a start with parallel spins.", "Band gap (PBE): 1.65 eV, indirect, from M to Γ. The least direct gap is 1.89 eV, at X."]}, "run_times": {"this_calculation": ["PBE single point, 2 runs (18 atoms): 13 s (100 k-points) and 19 s (32 k-points, spin-polarised) on 4 vCPUs (AMD EPYC).", "PBE relaxation (18 atoms, 32 k-points, 5 steps): 12 s on 4 vCPUs (AMD EPYC).", "PBE single point with band energies, 2 runs (18 atoms, 32 k-points): 9 s (bands at 10 k-points) and 15 s (bands at 25 k-points) on 4 vCPUs (AMD EPYC).", "Together these used 4.5 vCPU-minutes."]}}